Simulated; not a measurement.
{"formula": "Ca4Bi2O", "space_group": "I4/mmm", "property": "refractive index and optical absorption", "method": {"name": "r²SCAN+rVV10 by independent particles, moved to HSE06's gap, without excitons, local fields, phonons or spin–orbit coupling", "program": "dft", "known_error": "In our tests on 54 crystals with direct gaps over 1.2 eV, it missed the refractive index measured below the gap by 3% on average, while Abbe numbers were about a quarter too high, and absorption near the edge was often only half the measured."}, "notes": ["If p, d or f levels of Bi form a band edge, spin–orbit coupling mixes them, which can shrink the spread between polarisations.", "The onsets share the error of HSE06's gap. In our tests on 56 compounds of Tl, Pb or Bi, HSE06 without spin–orbit coupling missed the measured gap by 0.5 eV on average, and was usually too wide.", "Coordinates of k are in the reciprocal axes of the conventional cell.", "The remaining notes are on the crystal's structure and ground state.", "Without spin–orbit coupling, the gap in r²SCAN+rVV10 of a compound of Pb, Bi or Po can be far wider than the real one, as it is in PbTe and Bi₂Te₃.", "With spin–orbit coupling a gap in r²SCAN+rVV10 is usually too narrow, so it needn't be nearer the real one than the gap without."], "caution": "Some of these results are doubtful; see the notes after them.", "values": {"refractive_index_at_long_wavelengths": 2.91, "electronic_permittivity": 8.48, "refractive_index_at_589_nm": 3.57, "refractive_index_at_589_nm_by_polarisation": {"across c": 3.66, "along c": 3.4}, "birefringence_at_long_wavelengths": 0.109, "birefringence_at_589_nm": 0.263, "abbe_number": null, "onset_of_direct_absorption_at_1_per_μm_eV": 1.74, "onset_above_band_gap_eV": 0.32, "onset_of_direct_absorption_at_10_per_μm_eV": 2.18, "direct_absorption_at_589_nm_per_μm": 6.7, "efficiency_of_an_ideal_solar_cell_0.5_μm_thick_by_direct_absorption_percent": 21.7}, "structure": {"cell": {"a": 4.714, "c": 16.432}, "sites": [["Ca", "4c", 0, 0.5, 0], ["Ca", "4e", 0, 0, 0.1632], ["Bi", "4e", 0, 0, 0.3594], ["O", "2a", 0, 0, 0]], "relaxed_in": "r²SCAN+rVV10", "starting_structure": "a calculated one from the Open Quantum Materials Database"}, "ground_state": {"method": "r²SCAN+rVV10", "program": "dft", "energy_above_hull_meV_per_atom": 0, "magnetic_order": "none"}, "notes_on_the_results": {"notes": ["Every transition is moved up by 0.29 eV, which makes the least direct gap 1.74 eV, as in HSE06. The band gap in HSE06 is 1.42 eV, and without phonons nothing is absorbed between the two.", "The transition across r²SCAN+rVV10's least direct gap, at a point near k = (0, 0, 0.48), is allowed: its Kane energy 2|p|²/m is 3.36 eV, as a mean over polarisations (5.0 across c and 0.00 along c). That is summed over the 2 transitions within about 0.03 eV of the lowest.", "Some polarisation reaches 1 per μm at 1.74 eV, and at 2.19 eV all of them do, a spread of 0.45 eV. By axis, it is first reached at 1.74 eV across c and 2.19 eV along c.", "Up to 9 eV, the mean ε₂, smoothed, has peaks of 14 at 3.6 eV and 11 at 4.8 eV.", "Light of 589 nm lies above the direct gap, so the index there is the real part of a complex one, which we haven't tested and which can change fast with the wavelength. The mean index rises by 0.1938 from 656 to 486 nm, for an Abbe number of 13.3, which doesn't count, since the crystal absorbs at or near those wavelengths.", "Sunlight (AM1.5G) offers 31.9 mA/cm² above the band gap of 1.42 eV, of which a film 500 nm thick on a mirror, with no reflection at its front, absorbs 21.1 by direct transitions. With only the radiative loss of a perfect absorber with that gap, a film's efficiency would be 21.7%. With so indirect a gap a real film also absorbs with a phonon's help, as silicon does, and could be far more efficient.", "Spin–orbit coupling, which is left out, narrows the least direct gap by 0.54 eV, and may move the onsets by as much. The absorption at 589 nm could then be much stronger. A solar cell's efficiency could be far from this one.", "The remaining notes are on the crystal's structure and ground state.", "The crystal's relaxation began in space group I4mm with 7 atoms in the primitive cell, and ended within 0.03 Å of the higher symmetry of space group I4/mmm."]}, "run_times": {"this_property": ["HSE06 single point with band energies (7 atoms, 147 k-points, bands at 3 k-points): 25 s on 16 vCPUs (AMD EPYC).", "r²SCAN+rVV10 single point with independent-particle optics, 2 runs (7 atoms, 100 k-points): 13 s (1 k-point for the optics, 32 empty bands) and 77 s (54 empty bands) on 4 vCPUs (AMD EPYC).", "Together these used 13 vCPU-minutes."]}}